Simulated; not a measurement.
{"formula": "Sc5HfAs6", "space_group": "C2/m", "property": "relaxed structure and formation energy", "method": {"name": "r²SCAN", "program": "dft", "known_error": "On compounds other than oxides and halides in our tests, it missed measured formation enthalpies by 0.06 eV per atom and volumes by 1.6% on average. Its competing phases and elements may have used any of our builds. Put on one zero, their energies agreed within 0.13 meV per atom in nine of ten, but about one magnetic run in fifty ended in another state."}, "notes": ["A learned potential took the relaxation's first steps, and DFT finished it. No distortion of lower symmetry was looked for, except any that an order of spins or orbitals brings, so the crystal may be unstable against one.", "The values with spin–orbit coupling rest on a further run, with no atom moved. All the others leave it out.", "The hull is built from a list of measured and predicted phases of these elements, in the same method. Most of those were relaxed by a learned potential and then loosely by DFT, which in a few left the potential's cell as it was.", "In our tests the cohesive energies of 22 transition metals missed by 0.4 eV per atom on average, and a compound carries its elements' errors in proportion.", "The states at the Fermi level are averaged over about 0.1 eV.", "A label such as Sc1 counts that element's sites, in the structure's order.", "The formation energy is relative to hcp Sc (ferromagnetic in r²SCAN, unlike the real metal; the moments lower that metal by about 40 meV per Sc atom), hcp Hf and black As (not its usual form).", "Our list of phases has no other structure of this formula, so none was compared."], "values": {"formation_energy_eV_per_atom": -1.54, "energy_above_hull_meV_per_atom": 0, "cohesive_energy_eV_per_atom": 5.18, "band_gap_eV": 0.0, "states_at_fermi_level_per_eV_per_atom": 0.18, "unenhanced_sommerfeld_coefficient_mJ_per_K2_per_mol_of_atoms": 0.43, "density_g_per_cm3": 5.81, "volume_Å3_per_atom": 20.3, "magnetic_order": "none", "formation_energy_with_spin_orbit_eV_per_atom": -1.54, "band_gap_with_spin_orbit_eV": 0.0, "states_at_fermi_level_with_spin_orbit_per_eV_per_atom": 0.19, "dimensions_of_bonding": 3, "is_polar": false, "nearest_neighbours_Å": {"Hf–As": 2.71, "Sc–As": 2.73}, "neighbours": {"Sc1": "6 As (4 at 2.73 and 2 at 2.74 Å) [ScAs₆ octahedron]", "Sc2": "6 As (4 at 2.73 and 2 at 2.74 Å) [ScAs₆ octahedron]", "Sc3": "6 As at 2.73 Å [ScAs₆ octahedron]", "Hf": "6 As at 2.71 Å [HfAs₆ octahedron]", "As1": "1 Hf at 2.71 Å and 5 Sc (4 at 2.73 and 1 at 2.74 Å)", "As2": "1 Hf at 2.71 Å and 5 Sc (4 at 2.73 and 1 at 2.74 Å)"}, "shortest_distances_of_other_pairs_Å": {"Sc–Sc": 3.85, "Sc–Hf": 3.86}, "lowest_mixture_of_other_formulas": [{"formula": "Sc4HfAs5", "space_group": "Immm", "share_of_atoms": 0.833, "formation_energy_eV_per_atom": -1.521, "structure_is_from": "Alexandria"}, {"formula": "ScAs", "space_group": "Fm-3m", "share_of_atoms": 0.167, "formation_energy_eV_per_atom": -1.593, "structure_is_from": "the Materials Project"}], "energy_above_that_mixture_meV_per_atom": -7}, "structure": {"cell": {"a": 6.685, "b": 11.571, "c": 6.68, "beta": 109.48}, "sites": [["Sc", "2a", 0, 0, 0], ["Sc", "4g", 0, 0.3326, 0], ["Sc", "4h", 0, 0.1664, 0.5], ["Hf", "2d", 0, 0.5, 0.5], ["As", "4i", 0.2519, 0, 0.7491], ["As", "8j", 0.2486, 0.3343, 0.7488]], "relaxed_in": "r²SCAN", "before_relaxation": {"source": "a calculated one from the Alexandria database", "space_group": "C2/m", "cell": {"a": 6.705, "b": 11.597, "c": 6.694, "beta": 109.51}, "sites": [["Sc", "2a", 0, 0, 0], ["Sc", "4g", 0, 0.3327, 0], ["Sc", "4h", 0, 0.1664, 0.5], ["Hf", "2d", 0, 0.5, 0.5], ["As", "4i", 0.2516, 0, 0.7493], ["As", "8j", 0.2489, 0.3341, 0.7491]]}}, "notes_on_the_results": {"notes": ["Through their 6 As, Sc1 and Sc2 each share edges with 10 Sc and 2 Hf, and corners with 4 Sc (Sc–As–Sc 179°) and 2 Hf. Through its 6 As, Sc3 shares edges with 9 Sc and 3 Hf, and corners with 6 Sc (Sc–As–Sc 179°). Through its 6 As, Hf shares edges with 12 Sc, and corners with 6 Sc.", "The relaxed crystal is itself among the listed phases, one from Alexandria.", "No lower state came from starting with parallel spins."]}, "run_times": {"relaxation_and_ground_state": ["The learned potential PET-MAD, first guess at the structure, which DFT may not use (12 atoms): 11 s on 4 vCPUs (AMD EPYC).", "r²SCAN single point, 2 runs (12 atoms): 14 s (36 k-points, spin-polarised) and 16 s (135 k-points, light settings) on 4 vCPUs (AMD EPYC).", "r²SCAN single point, 3 runs (12 atoms): from 12 s (135 k-points, spin-polarised, light settings) to 17 s (448 k-points) on 16 vCPUs (AMD EPYC), summing to 44 s.", "r²SCAN relaxation (12 atoms, 180 k-points, 4 steps): 11 s on 16 vCPUs (AMD EPYC).", "r²SCAN single point with band energies (12 atoms, 192 k-points, bands at 282 k-points): 27 s on 16 vCPUs (AMD EPYC).", "r²SCAN single point with density of states (12 atoms, 100 k-points, 800-point k-mesh for the density of states): 14 s on 16 vCPUs (AMD EPYC).", "r²SCAN+SOC single point with density of states (12 atoms, 100 k-points, 800-point k-mesh for the density of states): 55 s on 16 vCPUs (AMD EPYC).", "Together these used 43 vCPU-minutes."]}}